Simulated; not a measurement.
{"formula": "TmSb", "space_group": "Fm-3m", "property": "band gap", "method": {"name": "HSE06, without phonons or spin–orbit coupling", "program": "our DFT code", "known_error": "In our tests HSE06 closed several narrow gaps, of up to 0.3 eV, and an optical one of 0.75 eV. A zero can also be false where the real crystal has a lower symmetry."}, "notes": ["The remaining notes are on the crystal's structure and ground state.", "Tm is calculated as trivalent, with its 4f electrons held in the core, so their moment and levels are left out. Its PAW file is pslibrary's, regenerated with an added f projector that was set by agreement with VASP.", "The ground state's values with spin–orbit coupling are our DFT code's without it, plus the changes that VASP finds in r²SCAN, since our DFT code can't add it with our PAW files that hold 4f electrons in the core."], "values": {"band_gap_eV": 0.0}, "structure": {"cell": {"a": 6.083}, "sites": [["Tm", "4a", 0, 0, 0], ["Sb", "4b", 0.5, 0.5, 0.5]], "relaxed_in": "r²SCAN+rVV10", "starting_structure": "a measured one from the Crystallography Open Database"}, "ground_state": {"method": "r²SCAN+rVV10", "program": "our DFT code", "energy_above_hull_meV_per_atom": 0, "band_gap_eV": 0.0, "band_gap_with_spin_orbit_eV": 0.0, "magnetic_order_without_4f_moments": "none"}, "run_times": {"this_property": ["Our DFT code, HSE06 single point with band energies (2 atoms, 7×7×7 k-mesh, bands at 1 k-point): 18 s on 16 vCPUs (AMD EPYC)."]}}